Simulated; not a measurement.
{"formula": "SrGa2O4", "space_group": "P2_1/c", "property": "point defect", "of": {"defect": "Si on Ga's site", "site": ["Ga", "4e", 0.2201, 0.5645, 0.3697]}, "method": {"name": "DD-RSH-CAM supercell at one k-point, with the atoms held where r²SCAN left them after a search in PBEsol, and corrected for its size", "program": "VASP 6.6.1, with our DFT code for the band gap and the permittivities, and pydefect 0.10.1 for the correction", "known_error": "Seventeen donors' levels were 0.19 eV from measured ones on average, but the six deeper than 0.1 eV were 0.4 off and the worst 1.7."}, "notes": ["Only the nearest neighbours are listed, so longer bonds may be left out.", "The remaining notes are on the crystal's structure and ground state.", "The gap in r²SCAN is typically 20 to 30% too narrow, by our tests."], "caution": "Some of these results are doubtful; see the notes after them.", "structure": {"cell": {"a": 8.387, "b": 8.99, "c": 10.687, "beta": 93.98}, "sites": [["Sr", "4e", 0.0041, 0.2119, 0.3692], ["Sr", "4e", 0.4639, 0.7374, 0.151], ["Ga", "4e", 0.1777, 0.0559, 0.1402], ["Ga", "4e", 0.2201, 0.5645, 0.3697], ["Ga", "4e", 0.2945, 0.1078, 0.6206], ["Ga", "4e", 0.3043, 0.5948, 0.8901], ["O", "4e", 0.0212, 0.0114, 0.8203], ["O", "4e", 0.1524, 0.2439, 0.076], ["O", "4e", 0.2173, 0.5647, 0.0419], ["O", "4e", 0.2261, 0.7495, 0.2926], ["O", "4e", 0.2594, 0.5859, 0.5395], ["O", "4e", 0.2829, 0.0792, 0.2983], ["O", "4e", 0.3516, 0.0585, 0.7859], ["O", "4e", 0.4903, 0.161, 0.5669]], "relaxed_in": "r²SCAN", "starting_structure": "a calculated one from the Materials Project"}, "values": {"host_band_gap_eV": 6.94, "stable_charges": [1, 0], "further_charges_may_be_stable": true, "transition_levels": [{"charges": "+1/0", "above_valence_band_eV": 6.88, "below_conduction_band_eV": 0.05, "kind": "shallow donor"}]}, "ground_state": {"method": "r²SCAN", "program": "our DFT code", "energy_above_hull_meV_per_atom": 0, "magnetic_order": "none"}, "notes_on_the_results": {"notes": ["Charges from +1 to −1 were calculated, in a supercell of 112 atoms whose images lie 12.3 Å apart. There, at one mean-value k-point, away from Γ, VASP relaxed 13 defect structures with PBEsol, and then, with r²SCAN, the best at each charge that the defect held. A relaxation stops, often at its first step in the second functional, once it is predicted to gain under 4 meV more in the first or 8 meV in the second, and that gain is counted. One that runs out of steps may have up to 50 meV left. The size correction (after Kumagai and Oba) uses a static permittivity of 8.4 to 11.0 by axis. Of three sites it is on the one that is lowest at a charge of +1, by 0.04 and 0.09 eV in PBEsol. Its other charges were started only there, and on another site its levels may differ. Of the four sites that Ga has, only three were calculated.", "VASP then ran DD-RSH-CAM on three of the defect's structures and on the perfect cell, with the atoms held. Those are the states that were stable in r²SCAN or might become so, and the hybrid hasn't tested any other charge. The valence-band top is the perfect cell's highest level, moved by r²SCAN's step from its k-point to the true top, and the gap of 6.9 eV is DD-RSH-CAM's by our DFT code. DD-RSH-CAM's share of exact exchange falls from 100% at short range to 32% at long range, which is the inverse of the crystal's electronic permittivity, and is half way between at 0.4 Å.", "As the Fermi level rises through the gap, the defect's charge goes from +1 to 0. (+1/0) is shallow: no deeper state of its electron was found, and a hydrogen-like model with a calculated band mass of 0.38 free-electron masses binds it by roughly 0.053 eV. No negative state was found to be stable in the gap (but no starting structure put a second electron into the first one's distortion).", "Counting from the valence-band top, the study from r²SCAN's energies, in HSE06's gap of 4.9 eV, has (+1/0) at 4.86 eV. That puts (+1/0) 0.07 eV below HSE06's conduction-band bottom. That study's energy at a charge of 0 isn't plain r²SCAN's, whose self-interaction tends to spread a carrier. The trapped electron's energy is taken from its orbital, as calculated in the same structure without that carrier. Not all of that study's levels are settled.", "At a charge of +1, it has 4 O at 1.64 Å, where Ga had 4 O at 1.83 to 1.86 Å.", "At a charge of −1, DD-RSH-CAM leaves a force of 0.9 eV/Å, net of any in the perfect cell, on an atom of a localised state that misses being stable by 0.20 eV, so that state might gain up to some tenths of an eV by relaxing.", "At a charge of −1 the extra electrons spread widely from each of the search's usual starting structures that settled in PBEsol, whose conduction band lies too low. So four distorted starting structures were relaxed again at a k-point where that band lies 0.52 eV higher. The lowest structure that kept those electrons localised was relaxed in r²SCAN at the usual k-point, and kept them there too.", "A shallow level's depth isn't the hybrid's own, since the model takes its mass and permittivity from the study in r²SCAN. In our tests on nine oxides of Zn, Cd or main-group metals, DD-RSH-CAM's gap was always wider than the measured one, by 0.7 eV on average. So this gap may be too wide, and levels may lie nearer one edge or both than is given."]}, "run_times": {"this_property": ["Our DFT code, r²SCAN DFPT permittivity and Born charges with their ground state (56 atoms, 12 k-points, further k-points of its own for the field's response): 93 s on 16 vCPUs (AMD EPYC).", "Our DFT code, RPA@r²SCAN dielectric matrix at one q-point with its ground state (56 atoms, 1 k-point, 3,353 empty bands, 100 eV screening cutoff): 3.3 min on 16 vCPUs (AMD EPYC).", "Our DFT code, DD-RSH-CAM single point (56 atoms, 8 k-points): 4.0 min on 32 vCPUs (AMD EPYC).", "Our DFT code, r²SCAN single point (56 atoms, 12 k-points): 14 s on 16 vCPUs (AMD EPYC).", "Our DFT code, HSE06 single point (56 atoms, 8 k-points): 3.0 min on 32 vCPUs (AMD EPYC).", "Our DFT code, r²SCAN single point with band energies (56 atoms, 30 k-points, bands at 4 k-points): 21 s on 16 vCPUs (AMD EPYC).", "Our DFT code, r²SCAN DFPT Γ-point phonons, permittivity and Born charges with their ground state (56 atoms, 12 k-points, further k-points of its own for the field's response): 7.0 min on 16 vCPUs (AMD EPYC).", "pydefect, finite-size charge corrections, 21 runs: 2 to 5 s each on 4 vCPUs, summing to 60 s.", "Its runs, timed or not, include those on the perfect crystal, and the semilocal search for the defect's structures."]}}